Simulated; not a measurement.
{"formula": "BaV4O8", "space_group": "C2/m", "property": "effective masses", "method": {"name": "r²SCAN+U without spin–orbit coupling or phonons, as the bare bands' conductivity masses, averaged over each edge's carriers at 300 K", "program": "The DFT code and BoltzTraP2 26.3.1"}, "notes": ["A carrier's mass is the harmonic mean over directions.", "The distance to the next band is the least at one k-point, among the states within 0.1 eV of the edge.", "A density-of-states mass is that of one band with both spins which would hold as many carriers.", "The moments are held in their order, which a real crystal may have lost at 300 K. Another order, even of nearly the same energy, can halve or double a heavy mass.", "Values are capped at 50 mₑ. A heavier mass is only rough, and the interpolation's noise can make it far too light.", "These masses can depend strongly on the U, and with the same U two codes differed by a quarter in one of our tests. Real carriers in such a crystal may hop as small polarons, which are left out.", "Coordinates of k are in the reciprocal axes of the conventional cell.", "The remaining notes are on the crystal's structure and ground state.", "In our tests on oxides, the gap in r²SCAN with a U missed measured ones by 0.5 eV on average, and was about as often too wide as too narrow.", "r²SCAN+U can choose the wrong magnetic order, or give one to a crystal that really has none."], "caution": "Some of these results are doubtful; see the notes after them.", "values": {"electron_mass_mₑ": 4.2, "electron_masses_by_direction_mₑ": {"along a": 2.0, "along b": 5.1, "normal to the ab plane": "over 50"}, "electron_density_of_states_mass_mₑ": 6.5, "effective_density_of_conduction_states_at_300_K_per_cm3": 4.2e+20, "conduction_bottom_at": "near k = (0, 0.33, 0.5)", "distance_to_the_next_conduction_band_of_its_spin_eV": 0.15, "distance_to_the_conduction_bottom_of_the_other_spin_eV": 0.72, "hole_mass_mₑ": 2.0, "hole_masses_by_direction_mₑ": {"along a": 0.85, "along b": 3.2, "normal to the ab plane": 32}, "hole_density_of_states_mass_mₑ": 2.0, "effective_density_of_valence_states_at_300_K_per_cm3": 6.9e+19, "valence_top_at": "zone-boundary point k = (1, 0, 0)", "distance_to_the_next_valence_band_of_its_spin_eV": 0.26, "distance_to_the_valence_top_of_the_other_spin_eV": 2.43}, "structure": {"cell": {"a": 10.037, "b": 5.948, "c": 8.062, "beta": 128.11}, "sites": [["Ba", "2a", 0, 0, 0], ["V", "4h", 0, 0.2584, 0.5], ["V", "4i", 0.256, 0, 0.529], ["O", "4i", 0.1678, 0, 0.6665], ["O", "4i", 0.3309, 0, 0.3461], ["O", "8j", 0.0907, 0.2452, 0.3377]], "relaxed_in": "r²SCAN+U (U = 1 eV on V)", "starting_structure": "a calculated one from the Alexandria database"}, "ground_state": {"method": "r²SCAN+U", "program": "dft", "energy_above_hull_meV_per_atom": 93, "magnetic_order": "ferromagnetic", "kind_of_order_is_decided_in_this_method": false}, "notes_on_the_results": {"notes": ["Electrons, whose edge lies at a point near k = (0, 0.33, 0.5): 1.97 mₑ along a, 5.11 along b and 60 normal to the ab plane, with a harmonic mean of 4.17. Their density-of-states mass, that of one band with both spins which would hold as many carriers as all their valleys do, is 6.53 mₑ. At the edge's own wavevector, the next band of its spin lies 0.35 eV higher. Among the states within 0.1 eV of the edge, that vertical distance falls to about 0.15 eV. The other spin's edge lies about 0.72 eV higher.", "HSE06 puts the conduction bottom at zone-boundary point k = (1, 0, 0), so the electrons' masses may differ from these.", "The gap of these bands, 0.45 eV, is well under HSE06's, 1.69, but HSE06 can overstate the gaps of such compounds, so either may be the nearer.", "The real crystal may be a metal, without these band edges.", "The remaining notes are on the crystal's structure and ground state.", "Another structure of this formula, one built by analogy in space group C2/m too but with its atoms arranged differently, lies 34 meV per atom below the crystal.", "The magnetic order is undecided, since the lowest states are too close to rank with confidence."], "on_the_method": {"known_error": "We have no test on magnets or on bands as narrow as its electrons', whose masses depend strongly on the functional and the U, and whose real carriers often hop as small polarons."}}, "run_times": {"this_property": ["r²SCAN+U single point with band energies, 6 runs (13 atoms, 192 k-points, spin-polarised): from 12 s (bands at 1 k-point) to 48 s (bands at 320 k-points) on 16 vCPUs (AMD EPYC), summing to 3.3 min.", "BoltzTraP2, band interpolation and Boltzmann transport (13 atoms, 8 bands, 607 irreducible k-points): 10 s on 4 vCPUs (Intel Xeon).", "Together these used 53 vCPU-minutes."]}}